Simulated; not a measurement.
{"formula": "TiCoCu", "space_group": "Cmcm", "property": "optical response and colour of a metal", "method": {"name": "r²SCAN", "program": "dft", "known_error": "In our tests on 21 metals, its reflectance near 633 nm missed the measured one by 4 percentage points in the median, but by 19 to 28 in copper, TiN and AuAl₂, and in an earlier test by 38 in VN."}, "notes": ["The spectrum is that of independent particles, without local fields or spin–orbit coupling. The free electrons' damping isn't calculated, but taken as 0.1 eV. The transitions between bands are smeared by 0.1 eV, and their lifetimes, which would smooth peaks and dips, are left out.", "A reflectance is a flat surface's at normal incidence, and the colour is that of its mirror reflection in daylight. They and ε are means over polarisations. The film is free-standing and has that mean ε, and the sunlight is AM1.5G. The sphere is far smaller than the wavelength, and a value for a range is a mean over photon energy.", "r²SCAN puts the filled d bands of Cu too high, so any transitions from them begin too low, in a true metal by some tenths of an eV.", "The lowest plasmon is taken as the first energy at which ε₁ rises through zero with an ε₂ under 2, or under 5 if that zero is sharp. The strongest peak of energy loss can lie far higher. Over 8 eV ε₁ often grazes zero, so the plasmon can be many eV wide, and another zero could have counted. Its energy hasn't been tested against measurement.", "The remaining notes are on the crystal's structure and ground state.", "r²SCAN puts the magnetic metals Cr, Fe and Co too low in energy beside many of their compounds, so one that has been made can seem unstable, most of all where that element is among its competing phases."], "caution": "The crystal's structure or ground state is in some doubt; see the notes after the results.", "values": {"unscreened_plasma_energy_of_free_electrons_eV": 3.72, "least_unscreened_plasma_energy_over_polarisations_eV": 3.16, "polarisation_of_plasmon_and_onset": "along a", "lowest_plasmon_eV": 15.1, "interband_onset_eV": null, "reflectance_percent": {"450 nm": 58, "550 nm": 61, "633 nm": 59, "650 nm": 59}, "permittivity_at_633_nm": {"ε1": -0.18, "ε2": 28}, "interband_ε2": {"0.5 eV": 111, "0.75 eV": 51, "1 eV": 33, "1.25 eV": 33, "1.5 eV": 31, "2 eV": 28, "3 eV": 17, "5 eV": 7.5}, "plasmonic_quality_−ε1/ε2_at_633_nm": 0.01, "colour_CIELAB": {"L*": 82, "a*": -2, "b*": 2, "C*": 2}, "sunlight_absorbed_by_an_opaque_piece_percent": 37, "daylight_through_a_10_nm_film_percent": 16, "width_of_hyperbolic_range_eV": 0.0, "absorption_of_a_small_sphere_in_water_um2_per_um3": {"400 to 700 nm": 12, "700 to 1350 nm": 4.5}, "mean_interband_ε2_from_800_to_2500_nm": 45}, "structure": {"cell": {"a": 3.969, "b": 8.06, "c": 4.726}, "sites": [["Ti", "4c", 0, 0.2999, 0.25], ["Co", "4c", 0, 0.6095, 0.25], ["Cu", "4a", 0, 0, 0]], "relaxed_in": "r²SCAN", "starting_structure": "a guess, made by putting other elements into a known structure and scaling its cell"}, "ground_state": {"method": "r²SCAN", "program": "dft", "energy_above_hull_meV_per_atom": 164, "magnetic_order": "none"}, "notes_on_the_results": {"notes": ["The free electrons' plasma energy is 3.72 eV (4.0 along a, 3.2 along b and 3.9 along c). The plasmon is given for light polarised along a, where the crystal conducts best. That polarisation's ε₁ first rises through zero at 1.46 eV, but with an ε₂ of 22 that is too damped to count as a plasmon. The lowest zero that is sharp, or has little loss, is the plasmon at 15.10 eV.", "For light polarised along a, the ε₂ of the transitions between bands is already over 1 at 0.3 eV, the lowest energy that is looked at, so no onset is given. A clear window, in which it stays under 1 just above the plasmon, is looked for only where the plasmon lies under 5 eV.", "At 633 nm, by axis, ε is 4.3 + 24i along a, −1.5 + 30i along b and −3.4 + 30i along c. Depending on the polarisation, it reflects 54% along a, 61% along b and 62% along c, a contrast of 8 points.", "The absorption of a small sphere of it in water has no strong, clear peak between 0.5 and 5 eV, but rises to 69 μm² per μm³ by 5 eV. The sphere's plasmon needs ε₁ near −3.5 and a small ε₂.", "From 0.90 eV to 2.26 eV, ε₁ is negative for one polarisation and positive for another, and that is the widest of several such stretches. But to count as hyperbolic it has to be larger in size than ε₂ in both, and no such range is 0.05 eV wide. Within that stretch it comes nearest at 1.17 eV, where ε is −6.4 + 25i along a, 11 + 37i along b and −11 + 37i along c.", "The remaining notes are on the crystal's structure and ground state.", "Another structure of this formula, one from Alexandria in space group Cmcm too but with its atoms arranged differently, lies 100 meV per atom below the crystal."]}, "run_times": {"this_property": ["r²SCAN single point with independent-particle optics (6 atoms, 864 k-points, 432-point k-mesh for the optics, 94 bands, k·p interpolation between the k-points): 2.2 min on 4 vCPUs (Intel Xeon)."]}}